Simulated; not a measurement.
{"formula": "Sr4SeS3", "space_group": "Pm-3m", "property": "spin–orbit splittings at the band edges", "method": {"name": "r²SCAN with spin–orbit coupling", "program": "dft", "known_error": "In our tests on 11 semiconductors with no atom heavier than tellurium, r²SCAN's split-off energies were typically 5% under the measured ones (in Carrier and Wei, arXiv:cond-mat/0403409), while its gaps are usually too narrow, and its spin splittings have had only one test against measurement (Sakano et al., arXiv:1205.3005)."}, "notes": ["The bands, and so the gap, were made self-consistent with spin–orbit coupling, with no atom moved.", "The crystal has an inversion, which with time reversal keeps every level twofold, so no band's spins are split.", "The remaining notes are on the crystal's structure and ground state.", "The gap in r²SCAN+rVV10 is typically 20 to 30% too narrow, by our tests."], "caution": "The crystal's structure or ground state is in some doubt; see the notes after the results.", "structure": {"cell": {"a": 6.076}, "sites": [["Sr", "1a", 0, 0, 0], ["Sr", "3c", 0, 0.5, 0.5], ["Se", "1b", 0.5, 0.5, 0.5], ["S", "3d", 0.5, 0, 0]], "relaxed_in": "r²SCAN+rVV10", "starting_structure": "a calculated one from the Alexandria database"}, "values": {"r²SCAN_gap_without_the_coupling_eV": 2.82, "r²SCAN_gap_with_the_coupling_eV": 2.76, "valence_top_at": "Γ", "conduction_bottom_at": "Γ", "valence_split_off_energy_eV": 0.19, "valence_spin_splitting_meV": 0, "valence_spin_splitting_coefficient_α_eV_Å": 0, "conduction_split_off_energy_eV": 0.001, "conduction_spin_splitting_meV": 0, "conduction_spin_splitting_coefficient_α_eV_Å": 0}, "ground_state": {"method": "r²SCAN+rVV10", "program": "dft", "energy_above_hull_meV_per_atom": 11, "magnetic_order": "none"}, "notes_on_the_results": {"notes": ["Without the coupling, the valence edge at Γ is a threefold level. With it, the edge there is fourfold, counting spins, and a twofold level lies 188 meV lower, which is the split-off energy.", "Without the coupling, the conduction edge at Γ is a threefold level. The coupling splits it by under 3.0 meV.", "The remaining notes are on the crystal's structure and ground state.", "Another structure of this formula, one from the Materials Project in space group C2/m, lies 6 meV per atom below the crystal."]}, "run_times": {"this_property": ["r²SCAN single point, 2 runs (8 atoms): 9 s (54 k-points) and 13 s (256 k-points) on 4 vCPUs (Intel Xeon).", "r²SCAN single point with band energies, 2 runs (8 atoms, 54 k-points): 10 s (bands at 2 k-points) and 13 s (bands at 19 k-points) on 4 vCPUs (Intel Xeon).", "r²SCAN+SOC single point with band energies (8 atoms, 54 k-points, with a search for the band edges over many further k-points): 5 s on 16 vCPUs (Intel Xeon).", "Together these used 4.3 vCPU-minutes."]}}